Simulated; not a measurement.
{"formula": "Sr2Pt4SnSb3", "space_group": "P-4m2", "property": "Bader charges", "method": {"name": "r²SCAN, with Bader's analysis of the density", "program": "our DFT code", "known_error": "In our tests on over 100 crystals, our DFT code's and VASP's mean charges of an element differed by 0.01 e in the median, and by about 0.3 e at most, in perchlorates, where our DFT code's match a calculation with all the electrons."}, "notes": ["Sites are numbered by element in the order of the structure's list, and are given only where an element's atoms differ by 0.05 e or more.", "A Bader charge is not an oxidation state: in a salt it's usually smaller, and in an alloy it also counts how the atoms share the space.", "Our own script averages the atoms' charges, and gives any maximum of the density on a bond between two like atoms of a non-metal or metalloid to those atoms.", "Electrons between the atoms, as in an electride, count as an atom's unless the density has a maximum there.", "The values leave out spin–orbit coupling."], "values": {"mean_charges_e": {"Sr": 1.45, "Pt": -1.1, "Sn": 0.55, "Sb": 0.32}, "charges_of_unlike_sites_e": {"Pt1": -0.92, "Pt2": -0.92, "Pt3": -1.29}, "mean_basin_volumes_Å3": {"Sr": 19.1, "Pt": 25.9, "Sn": 21.3, "Sb": 23.0}}, "structure": {"cell": {"a": 4.673, "c": 10.641}, "sites": [["Sr", "2g", 0, 0.5, 0.2413], ["Pt", "1a", 0, 0, 0], ["Pt", "1b", 0.5, 0.5, 0], ["Pt", "2g", 0, 0.5, 0.6261], ["Sn", "1c", 0.5, 0.5, 0.5], ["Sb", "1d", 0, 0, 0.5], ["Sb", "2g", 0, 0.5, 0.8741]], "relaxed_in": "r²SCAN", "starting_structure": "a calculated one from the Alexandria database"}, "ground_state": {"method": "r²SCAN", "program": "our DFT code", "energy_above_hull_meV_per_atom": 17, "magnetic_order": "none"}, "run_times": {"this_property": ["Our DFT code, r²SCAN single point with Bader charges (10 atoms, 384 k-points): 43 s on 4 vCPUs (AMD EPYC)."]}}